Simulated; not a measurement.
{"step": "CHC* → CH* + C*", "face": "θ-CuAl₂(101)", "about": "Part of a network of reactions for the thermal atomic layer deposition of CuAl2 on itself. The slab was cut from the crystal at rev-vdW-DF2's lattice (a = 6.044, c = 4.870 Å), and is 6.3 Å thick, with its lowest 42% of atoms held and Al and Cu outermost. In rev-vdW-DF2 its surface energy is 20% above that of the lowest face that was tried, (001), at chemical potentials midway between those of the film's equilibria with its two neighbouring solids. In rev-vdW-DF2's tests of this slab with Cl, CO and an adatom, a finer k-mesh than the energies' moved an energy of adsorption by up to 0.03 eV (2.5%), a wider cell (where the site was the same) by 0.01 eV (1.1%), and more held layers by 0.11 eV (10.4%), where the percentages are of those energies' mean size. By rev-vdW-DF2's static energies this ending would take up more Al even at the film's Al-poor limit, so a lone fragment here binds to a face that would probably be partly covered. The film is taken to be this form of the crystal, though it may grow in another, or be amorphous.", "method": "Plane-wave PAW DFT in our DFT code. rev-vdW-DF2 made the structures and vibrations, from starts that learned potentials proposed, and r²SCAN+rVV10, optB88-vdW and RPBE are single points on those structures. optB88-vdW is close kin to rev-vdW-DF2, so their agreement shows little, and RPBE has no dispersion, so it binds large fragments too weakly. A star marks what is adsorbed. Each fragment is alone in its cell on a clean face, where a film that grows is crowded and rough. Energies are electronic, with no zero-point energy unless they say so. The slab is Al48Cu24, with its lowest 30 atoms held, in a cell of 1.41 nm² by 22.5 Å, with a dipole correction. Its k-mesh is 2×2 shifted for structures and 3×3 shifted for energies, which are extrapolated from a Gaussian smearing of 0.2 eV. Each energy had a search for lower electronic states. rev-vdW-DF2's also tested for a magnet, and the other methods have spin only where it found one. Wavenumbers are with the slab held still, so by the reduced mass the stretch of a bond to one of its atoms is too low, by up to about half where that atom is much the lighter. Reactants and products are each at their lowest found, and apart, from runs that aren't among those timed here. Atoms count as bonded within 1.22 times the sum of their covalent radii plus 0.1 Å, and hollows of different stacking aren't told apart.", "search": "The learned potential PET-MAD began 18 scans and 40 guesses with the bonds half made, and refined the lowest, which it also tried at 24 other places. Another learned potential climbed from 32 copies of the lowest tops. DFT tried 3 of the lowest paths, and a lower one may exist. Moves between sites and conformers are taken to be faster than the step. One calculator jumped between all these structures, which is the likely cause of any warning on its trajectory's energy.", "known_errors": ["Against 15 barriers of small molecules on Ru, Rh, Ir and NiAl, derived from measurements (three are those of functionals that match molecular beams, one of them RPBE), the mean absolute error was 0.41 eV (46% of the mean size) in rev-vdW-DF2, 0.50 (55%) in r²SCAN+rVV10, 0.35 (39%) in optB88-vdW and 0.16 (18%) in RPBE. On average rev-vdW-DF2 put the 7 from the gas 0.56 eV (77%) too low, the 5 splittings on the surface 0.29 eV (31%) too low and the 3 recombinations 0.28 eV (22%) too high. In rev-vdW-DF2, 29 differences between them of over 0.2 eV (0.87 on average) were 58% off, and 86% had the right sign. So rev-vdW-DF2 missed our pass mark (0.2 eV and 25%, with differences under 50% off and 85% right in sign). RPBE met it. Trends between faces are barely tested. No measured case had a halogen, a precursor or a large ligand, or was on Mo or a silicide.", "A random 162 steps were searched again on PET-MAD alone, about three times as hard and from another seed. In rev-vdW-DF2 its top was over 0.1 eV lower (about 14% of a typical barrier) in 24, and that much higher in 11. Only 10 of the lower ones were converged saddles that lead to the products, and those were at most 0.5 eV lower.", "As a test of the program alone, VASP made r²SCAN+rVV10 single points on the same structures for 1099 steps of smaller fragments without spin. Its barriers differed from our DFT code's by a mean 0.004 eV (0.6% of their mean size), and by at most 0.03."], "outcome": "The top is a saddle that was converged on DFT's forces, with a negative curvature along its mode. DFT relaxations from its two sides gave the structures before and after it. Those could stop at 0.05 eV/Å, so either may be a shelf and no true minimum.", "top_above_the_reactants_eV": {"rev-vdW-DF2": 1.2, "r²SCAN+rVV10": 1.3, "optB88-vdW": 1.15, "RPBE": 1.16, "range": "0.15 eV, 12% of their mean size (0.15 eV without RPBE)"}, "reaction_energy_eV": {"rev-vdW-DF2": 0.4, "r²SCAN+rVV10": 0.51, "optB88-vdW": 0.33, "RPBE": 0.42, "range": "0.18 eV, 43% of their mean size (0.18 eV without RPBE)", "signs": "agree"}, "rates": {"about": "By transition-state theory, at kT/h over the highest in free energy of the top and the two sides, with no tunnelling, diffusion or count of equivalent paths. Where two fragments meet, a constant is per site, and is to be multiplied by both coverages. The adsorbate's atoms vibrate harmonically on a rigid slab, with imaginary modes and those under 50 cm⁻¹ raised to that, which understates the entropy of what is loosely bound.", "°C": [200, 300, 400], "forward": {"rev-vdW-DF2_zero_point_change_to_the_top_eV": -0.07, "rev-vdW-DF2_prefactor_over_the_top_at_300_°C_per_s": "7.7e+12", "log10_rate_constant_per_s": {"rev-vdW-DF2": [0.8, 3.0, 4.5], "r²SCAN+rVV10": [-0.2, 2.1, 3.7], "optB88-vdW": [1.4, 3.4, 4.9], "RPBE": [1.2, 3.3, 4.8], "range": [1.6, 1.3, 1.2], "range_without_RPBE": [1.6, 1.3, 1.2]}}, "backward": {"rev-vdW-DF2_zero_point_change_to_the_top_eV": -0.03, "rev-vdW-DF2_prefactor_over_the_top_at_300_°C_per_s": "8.5e+12", "log10_rate_constant_per_s": {"rev-vdW-DF2": [4.8, 6.3, 7.3], "r²SCAN+rVV10": [4.8, 6.3, 7.3], "optB88-vdW": [4.6, 6.1, 7.1], "RPBE": [5.4, 6.8, 7.7], "range": [0.8, 0.7, 0.6], "range_without_RPBE": [0.2, 0.2, 0.2]}}}, "in_rev-vdW-DF2": {"apart": {"CHC*": "C to 3 Al; C to 2 Al and 1 Cu", "CH*": "C to 3 Al and 1 Cu", "C*": "C to 4 Al and 1 Cu"}, "along_the_path": {"before": {"eV_against_the_top_on_the_structures_mesh": -1.31, "parting_C1–C2_Å": 1.42, "bonded": "C to 3 Al; C to 2 Al and 1 Cu"}, "top": {"eV_against_the_top_on_the_structures_mesh": 0.0, "parting_C1–C2_Å": 2.33, "bonded": "C to 4 Al and 1 Cu; C to 2 Al and 1 Cu"}, "after": {"eV_against_the_top_on_the_structures_mesh": -0.39, "parting_C1–C2_Å": 2.94, "bonded": "C to 4 Al and 1 Cu; C to 2 Al and 1 Cu"}}, "at_the_top": {"bonds_to_the_slab_Å": {"C1–Al(s)": [2.0, 2.02, 2.05, 2.13], "C1–Cu(s)": [2.29], "C2–Al(s)": [1.96, 2.05], "C2–Cu(s)": [1.99]}, "own_bonds_Å": {"C2–H3": 1.1}, "bader_charge_e": -3.63, "bader_charges_e": {"C1": -2.33, "C2": -1.35, "H3": 0.05}, "work_function_eV": {"clean": 4.6, "with_it": 4.5}, "d_band_centre_of_the_bonded_atoms_when_clean_eV": -3.3, "largest_move_of_a_slab_atom_Å": 1.12, "wavenumbers_cm-1": "65 311 446 468 482 575 681 714 3000", "structure_Å": "C1 0.00 0.00 -0.06; C2 -2.09 -0.37 0.90; H3 -1.96 -0.17 1.97; Al(s) 0.29 -0.32 -2.01; Al(s) -1.71 1.24 -0.32; Cu(s) 2.23 -0.50 -0.27; Al(s) 0.99 1.76 -0.01; Al(s) -0.98 -1.79 0.12; Cu(s) -3.70 -0.44 -0.26"}}, "doubts": ["Some of these results are doubtful; see the notes after them."], "notes_on_the_results": {"doubts": ["C* moves an atom of the slab by 0.9 Å, so it doesn't simply lie on the face as that was cut.", "On a rigid slab the saddle has no imaginary mode, so its lowest one is left out of the rates.", "The top moves an atom of the slab by 1.12 Å, so it doesn't simply lie on the face as that was cut."]}, "run_times": ["a search for a fragment's poses with the learned potential PET-MAD (75 atoms): 161 s on 16 vCPUs (AMD EPYC).", "a search for a step's saddles with the learned potential PET-MAD (75 atoms): 547 s on 16 vCPUs (AMD EPYC).", "rev-vdW-DF2 search for a saddle and its ends in our DFT code, with the learned potential PET-MAD choosing the steps (75 atoms): 542 s on 16 vCPUs (AMD EPYC).", "rev-vdW-DF2 relaxation of a slab in our DFT code (72 atoms): 53 s on 16 vCPUs (Intel Xeon).", "rev-vdW-DF2 single point on a slab in our DFT code, with a search for lower electronic states, 3 runs (72 to 75 atoms): 18 to 276 s each on 16 vCPUs (AMD EPYC, Intel Xeon).", "r²SCAN+rVV10 single point on a slab in our DFT code, with a search for lower electronic states, 2 runs (72 to 75 atoms): 152 to 231 s each on 16 vCPUs (Intel Xeon).", "optB88-vdW single point on a slab in our DFT code, with a search for lower electronic states, 2 runs (72 to 75 atoms): 28 to 53 s each on 16 vCPUs (AMD EPYC).", "RPBE single point on a slab in our DFT code, with a search for lower electronic states, 2 runs (72 to 75 atoms): 21 to 62 s each on 16 vCPUs (AMD EPYC, Intel Xeon).", "searches for saddles and their ends with a learned potential, and not DFT (75 atoms): 21 s on one shared H100.", "rev-vdW-DF2 force constants of an adsorbate by finite differences in our DFT code (75 atoms): 410 s on 16 vCPUs (Intel Xeon)."]}